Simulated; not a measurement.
{"formula": "K3Y3PuS8", "space_group": "R-3m", "property": "electric field gradients and quadrupole couplings", "method": {"name": "r²SCAN+rVV10", "program": "dft", "known_error": "In our tests on 74 crystals, none a known magnet or with a U, 83 quadrupole couplings lay typically 10% from the measured ones, but small ones can be far off, and in four salts with nearly degenerate d orbitals Fe's Mössbauer splittings were mostly 1.6 to 3 times too large."}, "notes": ["The gradients are for atoms at rest. Vzz is the tensor's principal value of largest size. A coupling is the size of eQVzz/h, for the isotope's tabulated quadrupole moment Q (Stone, IAEA, INDC(NDS)-0833, 2021). A site's number counts its element's sites in the structure's order.", "Spin–orbit coupling is left out, which can move the gradients at and beside Pu. In our tests it moved some heavy elements' by next to nothing, and Bi's in Bi₂Se₃ by over half.", "The remaining notes are on the crystal's structure and ground state.", "A partly filled 5f shell has several states in r²SCAN, and a calculation can end in one that is up to 0.1 eV per atom above the lowest, with another gap and another ranking of the magnetic orders.", "r²SCAN puts the filled 5f levels of plutonium too high and the empty ones too low, so the real gap may be much wider than r²SCAN's.", "r²SCAN+rVV10 can choose the wrong magnetic order, or give one to a crystal that really has none."], "caution": "Some of these results are doubtful; see the notes after them.", "values": {"sites": {"K": {"Vzz_1e21_V_per_m2": -1.74, "asymmetry": 0.31, "Vzz_axis": "along c", "isotope": "39K", "quadrupole_coupling_size_MHz": 2.54, "highest_NQR_line_MHz": 1.29}, "Y": {"Vzz_1e21_V_per_m2": 2.39, "asymmetry": 0.17}, "Pu": {"Vzz_1e21_V_per_m2": null}, "S1": {"Vzz_1e21_V_per_m2": 0.173, "asymmetry": 0.65, "isotope": "33S", "quadrupole_coupling_size_MHz": 0.29, "highest_NQR_line_MHz": 0.155}, "S2": {"Vzz_1e21_V_per_m2": 1.05, "asymmetry": 0.37, "isotope": "33S", "quadrupole_coupling_size_MHz": 1.76, "highest_NQR_line_MHz": 0.9}}}, "structure": {"cell": {"a": 8.009, "c": 22.028}, "sites": [["K", "9d", 0.5, 0, 0.5], ["Y", "9e", 0.5, 0, 0], ["Pu", "3a", 0, 0, 0], ["S", "6c", 0, 0, 0.2656], ["S", "18h", 0.1641, 0.8359, 0.0662]], "relaxed_in": "r²SCAN+rVV10", "starting_structure": "a calculated one from the Alexandria database"}, "ground_state": {"method": "r²SCAN+rVV10", "program": "dft", "energy_above_hull_meV_per_atom": 24, "magnetic_order": "ferromagnetic", "kind_of_order_is_decided_in_this_method": false}, "notes_on_the_results": {"notes": ["In 10²¹ V/m², Vzz comes out as +19.6 (asymmetry 0.96) at Pu. That isn't given as a value, since the f shell may be partly filled, and this calculation can't be relied on for which of its orbitals are filled.", "The gradients are those of the magnetic state, whose order, uneven filling of the orbitals or slight distortion can give a site a gradient or an asymmetry that the structure's symmetry forbids. Where it makes a site's atoms differ, the largest is given. Vzz runs from +2.26 to +2.39 at Y and from +0.59 to +1.05 at S2. An NQR line leaves out the hyperfine field of that order, which would split it.", "Where the asymmetry is near 1, Vzz's sign and axis say little.", "The remaining notes are on the crystal's structure and ground state.", "The ground state's moments on plutonium are the spins alone, without the orbital moments that spin–orbit coupling brings. The real moments on plutonium, and their order, may be quite different, or they may vanish.", "The magnetic order is undecided, since the lowest states are too close to rank with confidence.", "The gap depends on the order: in r²SCAN+rVV10 and on the same k-points, another state, with opposed spins and no net moment, has a gap that is 0.15 eV wider."]}, "run_times": {"this_property": ["r²SCAN+rVV10 single point with electric field gradients (30 atoms, 64 k-points, spin-polarised): 3.1 min on 16 vCPUs (Intel Xeon)."]}}